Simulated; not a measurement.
{"formula": "SrCa2BiN", "space_group": "P4/mmm", "property": "lattice thermal conductivity", "of": {"temperature_K": 300}, "method": {"name": "the phonons' Boltzmann equation with three-phonon, four-phonon and isotope scattering, and wave-like tunnelling between branches, on forces from r²SCAN+rVV10", "program": "The DFT code, phono3py 4.13 and FourPhonon 1.3, with our own scripts for the force constants", "known_error": "In our test of r²SCAN near 300 K on 44 crystals that are bonded in three dimensions, it lay typically 13% above single crystals' measured values and 50% above polycrystals', and one in ten was off by a factor of 2."}, "notes": ["Sr and Ca are ordered here on sites with like surroundings, over which a real sample may mix them at random. The conductivity is the ordered model's. Scattering by disorder is left out, so the disordered alloy's may be several times lower, above all where it mixes unlike masses.", "The conductivity is a mean over directions, for the perfect lattice as it is at 0 K, whether or not that survives to this temperature.", "The force constants were fitted to the forces in 102 randomly displaced supercells, with Born charges found by perturbation theory with r²SCAN.", "The strongest bonds set the cubic forces' share, which says little of a loosely held atom.", "The carriers' medians are weighted by the heat that each mode carries, and that of the free path needn't be the product of the other two. These medians follow whichever modes still carry the heat, so more scattering can raise them.", "Branches are counted from the lowest at each wavevector.", "The phonons' mesh has 2,925 wavevectors, and a listed mode's share of the heat is that of all its equivalent wavevectors together. The modes nearest Γ also stand for the longer waves that the mesh misses, so their shares, and those of the lowest frequencies, depend on the mesh.", "Tunnelling between branches is in the conductivity, and is left out of the shares of the heat and of the medians.", "Wavevectors q are in the reciprocal axes of the conventional cell.", "The vibrations are calculated without spin–orbit coupling, which can shift them with such heavy atoms.", "The remaining notes are on the crystal's structure and ground state.", "The ground state's two gaps alone don't show whether spin–orbit coupling has inverted the bands.", "Without spin–orbit coupling, the gap in r²SCAN+rVV10 of a compound of Pb, Bi or Po can be far wider than the real one, as it is in PbTe and Bi₂Te₃.", "With spin–orbit coupling a gap in r²SCAN+rVV10 is usually too narrow, unless the bands are inverted, so it needn't be nearer the real one than the gap without."], "values": {"conductivity_W_per_m_K": 4.3, "conductivity_by_axis_W_per_m_K": {"a": 4.7, "b": 4.7, "c": 3.6}, "isotopically_pure_conductivity_W_per_m_K": 4.4, "conductivity_in_100_nm_grains_W_per_m_K": 3.4, "conductivity_by_axis_within_one_100_nm_grain_W_per_m_K": {"a": 3.8, "b": 3.8, "c": 2.7}, "frequency_below_which_heat_is_carried_in_100_nm_grains_cm-1": {"50%": 100, "90%": 293}, "percent_of_heat_by_the_lowest_three_branches_in_100_nm_grains": 41, "lattice_thermal_diffusivity_mm2_per_s": 2.8, "isochoric_heat_capacity_MJ_per_m3_K": 1.55, "heat_carriers": {"median_free_path_nm": 8.4, "median_speed_km_per_s": 2.3, "median_lifetime_ps": 6.5, "percent_of_heat_capacity_that_carries_half_the_heat": 7.3}, "frequency_below_which_heat_is_carried_cm-1": {"50%": 72, "90%": 256}, "percent_of_heat_by_frequency_cm-1": {"0 to 50": 36, "50 to 100": 24, "100 to 150": 17, "150 to 200": 10, "200 to 250": 3, "250 to 300": 3, "300 to 350": 4, "over 350": 4}, "percent_of_heat_by_branch": {"1": 12, "2": 20, "3": 20, "4": 6, "5": 6, "6": 6, "7 to 15": 30}, "modes_that_carry_the_most_heat": [{"branch": 3, "at": "q = (1/15, 0, 1/13)", "equivalent_wavevectors": 8, "frequency_cm-1": 30, "speed_km_per_s": 4.0, "lifetime_ps": 49, "percent_of_heat": 2.9}, {"branch": 3, "at": "q = (1/15, 1/15, 0)", "equivalent_wavevectors": 4, "frequency_cm-1": 31, "speed_km_per_s": 4.5, "lifetime_ps": 49, "percent_of_heat": 1.7}, {"branch": 3, "at": "q = (1/15, 1/15, 1/13)", "equivalent_wavevectors": 8, "frequency_cm-1": 37, "speed_km_per_s": 4.0, "lifetime_ps": 34, "percent_of_heat": 1.7}, {"branch": 2, "at": "q = (1/15, 0, 0)", "equivalent_wavevectors": 4, "frequency_cm-1": 15, "speed_km_per_s": 3.2, "lifetime_ps": 78, "percent_of_heat": 1.6}, {"branch": 2, "at": "q = (1/15, 0, 1/13)", "equivalent_wavevectors": 8, "frequency_cm-1": 20, "speed_km_per_s": 2.9, "lifetime_ps": 51, "percent_of_heat": 1.6}, {"branch": 1, "at": "q = (1/15, 0, 0)", "equivalent_wavevectors": 4, "frequency_cm-1": 13, "speed_km_per_s": 2.8, "lifetime_ps": 100, "percent_of_heat": 1.6}, {"branch": 3, "at": "q = (2/15, 1/15, 1/13)", "equivalent_wavevectors": 16, "frequency_cm-1": 49, "speed_km_per_s": 3.3, "lifetime_ps": 20, "percent_of_heat": 1.2}, {"branch": 3, "at": "q = (0, 0, 1/13)", "equivalent_wavevectors": 2, "frequency_cm-1": 23, "speed_km_per_s": 4.4, "lifetime_ps": 51, "percent_of_heat": 1.1}], "heat_capacity_weighted_anharmonic_linewidth_percent_of_frequency": 2.2, "cubic_forces_at_classical_thermal_displacements_percent_of_harmonic": 14, "four_phonon_percent_of_heat_carrying_phonons_scattering": 10, "tunnelling_percent_of_conductivity": 3}, "structure": {"cell": {"a": 4.905, "c": 5.155}, "sites": [["Sr", "1a", 0, 0, 0], ["Ca", "2e", 0, 0.5, 0.5], ["Bi", "1c", 0.5, 0.5, 0], ["N", "1b", 0, 0, 0.5]], "relaxed_in": "r²SCAN+rVV10", "starting_structure": "a calculated one from the Alexandria database"}, "ground_state": {"method": "r²SCAN+rVV10", "program": "dft", "energy_above_hull_meV_per_atom": 20, "magnetic_order": "none"}, "notes_on_the_results": {"notes": ["The conductivity would be 12% higher without four-phonon scattering, and 4% lower in the relaxation-time approximation.", "Our own correction for the longest sound waves, which phono3py's mesh samples poorly, gives 7% of the conductivity.", "The grains' walls are taken to scatter every phonon. The conductivity in grains includes 0.15 W/(m K) of tunnelling, which was calculated again with the walls' scattering added to the modes' widths. The values by axis within one grain include tunnelling.", "Tunnelling isn't calculated again for the mean values without four-phonon scattering and with one isotope of each element, but is held at 0.15 W/(m K).", "By the fitted force constants, the lowest optical mode at Γ is 74 cm⁻¹, moving the atoms mostly along c, with 46% of its kinetic energy on Bi, 28% on Sr and 24% on Ca; and the lowest mode of the waves that double the cell, at A, is 54 cm⁻¹, moving the atoms mostly perpendicular to c, with 43% of its kinetic energy on Sr, 38% on Bi and 19% on Ca. A mode can be low because its atoms are heavy, so these shares needn't show which atom is held most loosely.", "A separate calculation of its harmonic spectrum, by frozen waves, found no imaginary mode at its own wavevectors."]}, "run_times": {"this_property": ["Drawing of randomly displaced supercells: 1 s on 4 vCPUs (AMD EPYC).", "r²SCAN+rVV10 single point, 106 runs: from 8 s (20 atoms, 3×3×3 k-mesh) to 40 s (30 atoms, 4×4×4 k-mesh) on 16 vCPUs (AMD EPYC), summing to 30 min.", "r²SCAN DFPT permittivity and Born charges with their ground state (5 atoms, 320 k-points, 3,211-point k-mesh for the density and further k-points of its own for the field's response): 25 s on 16 vCPUs (AMD EPYC).", "phono3py and FourPhonon, phonon Boltzmann transport with three-phonon scattering and randomly sampled four-phonon processes, after a fit of force constants to given forces (5 atoms, 2,925 three-phonon q-points): 2.9 min on 16 vCPUs (AMD EPYC).", "Together these used 9.0 vCPU-hours."]}}